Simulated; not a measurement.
{"formula": "C10H10Cl4N4Zn", "space_group": "C2/c", "property": "band gap", "method": {"name": "HSE06, without phonons or spin–orbit coupling, but for the values that name the coupling", "program": "dft", "known_error": "In our tests on crystals of molecules or rare-gas atoms, HSE06's gap was 2 to 4.6 eV narrower than our G₀W₀'s and 3.8 narrower than one measured band gap, though 0.3 above one edge of absorption."}, "notes": ["Coordinates of k are in the reciprocal axes of the conventional cell."], "values": {"band_gap_eV": 4.69, "gap_type": "direct", "valence_top_at": "zone-boundary point k = (0.5, 0.5, 0)", "conduction_bottom_at": "zone-boundary point k = (0.5, 0.5, 0)", "least_direct_gap_eV": 4.69, "band_gap_with_spin_orbit_eV": 4.69}, "structure": {"cell": {"a": 10.183, "b": 9.779, "c": 14.569, "beta": 107.35}, "sites": [["Zn", "4e", 0, 0.1771, 0.25], ["C", "8f", 0.088, 0.0312, 0.9046], ["C", "8f", 0.1651, 0.0916, 0.9883], ["C", "8f", 0.1614, 0.4228, 0.5081], ["C", "8f", 0.2052, 0.465, 0.9641], ["C", "8f", 0.2472, 0.3713, 0.592], ["N", "8f", 0.1267, 0.0778, 0.3634], ["N", "8f", 0.1252, 0.4127, 0.8805], ["H", "8f", 0.0421, 0.4672, 0.8433], ["H", "8f", 0.0622, 0.3757, 0.4748], ["H", "8f", 0.1258, 0.178, 0.0185], ["H", "8f", 0.1668, 0.3453, 0.8443], ["H", "8f", 0.2177, 0.2841, 0.6269], ["Cl", "8f", 0.0729, 0.0941, 0.6559], ["Cl", "8f", 0.1382, 0.3116, 0.1915]], "relaxed_in": "r²SCAN+rVV10", "starting_structure": "a measured one from the Crystallography Open Database"}, "ground_state": {"method": "r²SCAN+rVV10", "program": "dft", "energy_above_hull_meV_per_atom": 226, "band_gap_eV": 3.82, "magnetic_order": "none"}, "notes_on_the_results": {"notes": ["Spin–orbit coupling doesn't change the gap in r²SCAN on this structure, and so is taken not to change HSE06's.", "The remaining notes are on the crystal's structure and ground state.", "Its volume ends 5% smaller than in the measured structure from which it began. The calculation leaves out thermal and zero-point expansion."]}, "run_times": {"this_property": ["HSE06 single point with band energies (58 atoms, 9 k-points, bands at 5 k-points): 52 s on 16 vCPUs (Intel Xeon).", "r²SCAN single point, 2 runs (58 atoms): 12 s (18 k-points) and 19 s (72 k-points) on 16 vCPUs (Intel Xeon).", "r²SCAN single point with band energies, 3 runs (58 atoms, 18 k-points): from 8 s (bands at 15 k-points) to 28 s (bands at 59 k-points) on 16 vCPUs, summing to 62 s.", "r²SCAN+SOC single point with band energies (58 atoms, 18 k-points, with a search for the band edges over many further k-points): 20 s on 16 vCPUs (AMD EPYC).", "Together these used 44 vCPU-minutes.", "Of these, the runs added for a study of the band edges with spin–orbit coupling (methods run: r²SCAN, r²SCAN+SOC) used 30 vCPU-minutes.", "A calculation may also rest on runs that weren't added for it."]}}